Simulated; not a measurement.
{"material": "amorphous Si₇₇H₁₂N₁₁ at 2.251 g/cm³", "nominal_atomic_percent": {"H": 12.0, "N": 11.0, "Si": 77.0}, "how_its_cells_were_made": "Learned potentials (NEPs) cooled 6 melts of about 109 atoms (starting temperature 3000 to 3300 K) at 7.3 to 440 K/ps, at the stated density. Of several coolings of each, the amorphous one of lowest energy was annealed by the learned potential PET-MAD. The amorphous ones were 5 from NEP89 and 1 from the NEP fitted to PBEsol. VASP, in r²SCAN+rVV10 without spin, then relaxed each glass's atoms at 0 K. Springs hindered gas molecules from forming while it was hot. The density is an input. So fast a quench leaves far more dangling bonds than a real film has, and the composition may really crystallise or unmix.", "cell": "Number 3 of 6. One cell's values scatter about the glass's.", "atoms_in_the_cell": {"H": 14, "N": 12, "Si": 86}, "structure": {"method": "A learned potential's quench, last relaxed in r²SCAN+rVV10 by our DFT code.", "cubic_cell_side_angstrom": 12.421, "positions_angstrom": {"H": [[4.32, 7.66, 8.91], [5.66, 3.2, 0.02], [10.31, 1.74, 10.66], [2.2, 2.6, 10.16], [4.56, 0.69, 4.89], [3.9, 3.92, 9.3], [8.06, 7.48, 8.81], [2.14, 8.45, 9.42], [2.01, 5.33, 10.37], [5.99, 6.74, 7.07], [1.85, 4.44, 0.06], [10.7, 6.94, 8.45], [1.95, 0.66, 11.54], [7.74, 10.79, 9.44]], "N": [[11.4, 8.89, 9.98], [1.09, 10.58, 11.15], [4.43, 10.21, 9.43], [4.6, 12.19, 7.56], [2.45, 10.25, 7.14], [0.23, 8.45, 7.56], [0.01, 10.7, 5.77], [0.09, 11.03, 8.52], [0.12, 1.1, 9.62], [1.25, 0.75, 6.88], [10.83, 11.52, 10.71], [2.44, 12.13, 9.2]], "Si": [[10.66, 0.11, 2.39], [8.7, 7.41, 5.95], [0.94, 0.12, 8.47], [9.44, 9.41, 7.03], [7.56, 9.41, 3.31], [7.08, 8.62, 1.09], [6.24, 2.79, 7.53], [2.81, 3.62, 4.93], [9.53, 10.99, 11.81], [6.05, 6.46, 1.43], [1.54, 7.56, 8.38], [9.9, 9.37, 3.42], [6.75, 2.51, 2.58], [10.07, 7.07, 4.02], [12.08, 10.46, 10.12], [8.11, 0.57, 2.21], [10.37, 0.48, 5.74], [8.24, 2.31, 8.66], [7.12, 7.8, 9.94], [0.62, 6.62, 1.97], [10.85, 0.63, 9.86], [4.45, 6.19, 12.18], [4.42, 11.34, 2.2], [0.91, 4.18, 7.53], [11.19, 5.59, 10.61], [9.57, 0.55, 7.93], [9.44, 4.33, 9.23], [11.05, 3.84, 7.29], [10.28, 3.95, 1.86], [3.28, 9.31, 5.89], [6.6, 11.53, 3.21], [7.29, 1.92, 10.76], [0.24, 0.05, 5.59], [1.07, 1.9, 10.8], [11.85, 4.96, 0.4], [2.85, 7.08, 6.51], [10.68, 10.54, 5.36], [5.54, 9.34, 6.47], [4.42, 1.43, 8.11], [4.42, 2.37, 12.29], [12.16, 5.9, 4.04], [7.82, 4.18, 11.38], [8.82, 5.25, 3.11], [0.51, 0.26, 3.24], [6.06, 0.53, 4.98], [1.89, 11.08, 2.14], [6.15, 5.68, 10.56], [7.38, 4.56, 1.36], [3.45, 8.28, 0.31], [3.03, 9.66, 3.56], [5.1, 1.11, 10.43], [1.47, 9.63, 0.18], [3.25, 4.29, 0.54], [4.91, 4.62, 4.99], [9.21, 5.38, 7.05], [10.77, 7.86, 11.28], [10.48, 2.74, 5.28], [10.35, 1.81, 0.8], [0.87, 5.59, 9.44], [3.12, 3.06, 2.65], [4.79, 5.86, 6.94], [5.03, 6.54, 3.55], [8.11, 11.15, 8.03], [0.96, 2.35, 2.37], [6.56, 2.92, 5.04], [6.58, 7.96, 4.88], [3.0, 7.55, 2.53], [0.7, 10.05, 7.2], [5.28, 8.8, 8.81], [0.02, 2.7, 0.25], [2.39, 11.66, 10.86], [5.15, 9.9, 0.44], [2.3, 2.24, 6.93], [12.01, 8.49, 0.82], [11.81, 3.61, 3.57], [8.53, 8.79, 11.61], [3.48, 11.11, 8.26], [6.09, 11.59, 6.84], [8.57, 4.05, 5.16], [4.68, 11.16, 10.92], [10.62, 10.36, 1.43], [5.16, 4.52, 8.76], [8.49, 0.64, 12.33], [11.11, 8.36, 8.34], [4.67, 1.4, 1.99], [1.46, 5.46, 5.59]]}}, "density": {"method": "It's an input.", "g_per_cm3": 2.25}, "pressure": {"method": "The static pressure at that density, in r²SCAN+rVV10 by our DFT code.", "known_error": "It was within 1.5 GPa of VASP's in 19 films. It depends on the quench, and isn't a prediction of a deposited film's stress.", "gpa": -1.0}, "thermal_conductivity": {"method": "Calculated by the harmonic theory of Allen and Feldman, in r²SCAN+rVV10 without spin, by our plane-wave PAW DFT code. That relaxed the cell's atoms again at its volume, to 0.003 eV/Å, and found its force constants by perturbation theory, at 500 eV and the k-point (¼, ¼, ¼). They were interpolated to 4×4×4 wavevectors. The long-ranged forces of the Born charges are left out in this cell, where the filled and empty levels at that k-point, which may be a defect's, lie within 0.5 eV, and the levels there are smeared by 0.05 eV. A mode's diffusivity sums its couplings to the others by the heat flux, and we gave that sum's delta function a Gaussian's standard deviation of 1.1 meV, which is four spacings of the lower half of the modes. The modes have Bose–Einstein statistics, and the structure is frozen at every temperature. Anharmonicity, the long free paths of sound waves, any electrons' heat and a film's interfaces are left out.", "known_error": "It failed its check, and can read far too low. For 17 films of silicon nitride, silicon and carbon at room temperature, it gave a median 0.7 of the measured value, and 0.4 to 1.0 for eight in ten. It told them apart no better than one constant does. Hydrogenated silicon came out at a third of the measured value, and a bulk diamond-like carbon at under a tenth. Three carbon films read 0.8 to 1.5 at room temperature, and 0.4 to 0.9 at 100 K.", "cautions": ["Some of these results are doubtful; see the notes after them."], "at_300_k_w_per_m_k": 0.655, "along_x_y_and_z_at_300_k_w_per_m_k": [0.61, 0.705, 0.651], "by_temperature_w_per_m_k": {"100 K": 0.396, "150 K": 0.517, "200 K": 0.587, "250 K": 0.629, "300 K": 0.655, "400 K": 0.685, "500 K": 0.7, "600 K": 0.708}, "notes_on_the_results": {"cautions": ["In this cell, halving or doubling the Gaussian changes the value at 100 K by 16%."]}}, "run_times": ["r²SCAN+rVV10 relaxation, perturbation theory and Allen–Feldman sums in our DFT code (112 atoms): 1,992 s on 16 vCPUs (AMD EPYC)."]}